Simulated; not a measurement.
{"fragment": "CH2ICO", "formula": "C2H2OI", "face": "Ru(0001)", "about": "Part of a network of reactions for the thermal atomic layer deposition of Ru on itself. The slab was cut from the crystal at rev-vdW-DF2's lattice (a = 2.711, c = 4.276 Å), and is 6.4 Å thick, with its lowest 50% of atoms held. In rev-vdW-DF2's tests of this slab with Cl, CO and an adatom, a finer k-mesh than the energies' moved an energy of adsorption by up to 0.01 eV (0.5%), a wider cell (where the site was the same) by 0.01 eV (0.6%), and more held layers by 0.07 eV (3.3%), where the percentages are of those energies' mean size.", "method": "Plane-wave PAW DFT. rev-vdW-DF2 made the structures and vibrations, from starts that learned potentials proposed, and r²SCAN+rVV10, optB88-vdW and RPBE are single points on those structures. optB88-vdW is close kin to rev-vdW-DF2, so their agreement shows little, and RPBE has no dispersion, so it binds large fragments too weakly. A star marks what is adsorbed. Each fragment is alone in its cell on a clean face, where a film that grows is crowded and rough. Energies are electronic, with no zero-point energy unless they say so. The slab is Ru64, with its lowest 32 atoms held, in a cell of 1.02 nm² by 22.5 Å, with a dipole correction. Its k-mesh is 2×2 shifted for structures and 3×3 shifted for energies, which are extrapolated from a Gaussian smearing of 0.2 eV. Each energy had a search for lower electronic states. rev-vdW-DF2's also tested for a magnet, and the other methods have spin only where it found one. Free molecules and solids were relaxed in rev-vdW-DF2 too, in cells and meshes of their own, and each method has one cutoff for them and the slab. Atoms count as bonded within 1.22 times the sum of their covalent radii plus 0.1 Å, and hollows of different stacking aren't told apart. Wavenumbers are with the slab held still, so by the reduced mass the stretch of a bond to one of its atoms is too low, by up to about half where that atom is much the lighter.", "search": "The learned potential PET-MAD relaxed 112 starts, which were made by docking it at random sites. It then tried 64 changes to the lowest. Another learned potential relaxed 144 more starts. DFT relaxed 4 of the proposed structures.", "known_errors": ["Against 9 binding energies of H, O and small molecules on Ru, Rh and Ir, derived from measurements, the mean absolute error was 0.33 eV (29% of the mean size) in rev-vdW-DF2, 0.49 (43%) in r²SCAN+rVV10, 0.33 (29%) in optB88-vdW and 0.29 (25%) in RPBE. In rev-vdW-DF2, all of them were too strong. RPBE's error is mostly that of NH₃ and two alkanes, which it binds too weakly or not at all. In rev-vdW-DF2, 7 differences between them of over 0.2 eV (0.61 on average) were 25% off, and 100% had the right sign. So rev-vdW-DF2 missed our pass mark (0.2 eV and 25%, with differences under 50% off and 85% right in sign). Trends between faces are barely tested. No measured case had a halogen, a precursor or a large ligand, or was on Mo or a compound.", "A random 75 early fragments were searched again, about three times as hard and from another seed. In rev-vdW-DF2 that found a state over 0.1 eV lower (3% of a mean formation energy) in 6 of them, by at most 0.8 eV. The larger ones among them had had about 50 to 65 starts on PET-MAD, where later ones have 112."], "first_starts_that_became_something_else_on_PET-MAD": {"CH2CO* + I*": 108}, "run_times": ["a search for a fragment's poses with the learned potential PET-MAD (70 atoms): 626 s on 16 vCPUs (AMD EPYC).", "relaxations with a learned potential, and not DFT (70 atoms): 21 s on one shared H100.", "rev-vdW-DF2 relaxation of a slab, 5 runs (64 to 70 atoms): 29 to 1,338 s each on 16 vCPUs (AMD EPYC, Intel Xeon).", "rev-vdW-DF2 single point on a slab, with a search for lower electronic states, 2 runs (64 atoms): 16 to 310 s each on 16 vCPUs (AMD EPYC).", "r²SCAN+rVV10 single point on a slab, with a search for lower electronic states (64 atoms): 130 s on 16 vCPUs (AMD EPYC).", "optB88-vdW single point on a slab, with a search for lower electronic states (64 atoms): 32 s on 16 vCPUs (AMD EPYC).", "RPBE single point on a slab, with a search for lower electronic states (64 atoms): 24 s on 16 vCPUs (AMD EPYC)."]}